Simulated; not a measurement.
{"formula": "Mn4FeAl5", "space_group": "P4/mmm", "property": "magnetic moments under pressure", "method": {"name": "r²SCAN, from cells of slightly less and more volume with the shape and atoms relaxed, at 0 K", "program": "dft", "known_error": "In our tests of r²SCAN on three strongly magnetic metals, the net moment's fall with pressure was within 12% of the measured one in two of them, but three times too small in YFe₂, and in 29 crystals whose d ln m/d ln V was 1 or more, another meta-GGA found no magnetic order in half, and typically differed by a factor of two in the rest."}, "notes": ["r²SCAN can give V, Cr or Mn moments that are too large, or that the real metal lacks, and may then make it far too soft. In one test, on ten metals in which a third or more of the atoms were of those elements and had at least 1 μB, three bulk moduli were 24 to 43% below the measured ones, and the rest within 18%.", "The remaining notes are on the crystal's structure and ground state.", "r²SCAN puts the magnetic metals Cr, Fe and Co too low in energy beside many of their compounds, so one that has been made can seem unstable, most of all where that element is among its competing phases.", "r²SCAN can give a metal moments that are too large, or that the real one lacks, and can choose the wrong order.", "r²SCAN's large moments on Mn made several metals' volumes over 5% too large in our tests."], "structure": {"cell": {"a": 2.76, "c": 17.943}, "sites": [["Mn", "2g", 0, 0, 0.1975], ["Mn", "2g", 0, 0, 0.3994], ["Fe", "1a", 0, 0, 0], ["Al", "1d", 0.5, 0.5, 0.5], ["Al", "2h", 0.5, 0.5, 0.0974], ["Al", "2h", 0.5, 0.5, 0.2985]], "relaxed_in": "r²SCAN", "starting_structure": "a calculated one from the Alexandria database"}, "values": {"log_moment_slope_with_log_volume": 1.07, "hydrostatic_bulk_modulus_GPa": 101}, "ground_state": {"method": "r²SCAN", "program": "dft", "energy_above_hull_meV_per_atom": 12, "magnetic_order": "antiferromagnetic"}, "notes_on_the_results": {"notes": ["With 2% less and more volume (steps of 0.02 in ln V), and the shape and atoms relaxed, in the same magnetic order, the pressure changes by +2.09 and −1.97 GPa, which is a bulk modulus of 101 GPa. Each 1% of volume changes a by 0.23% and c by 0.55%.", "The integral of the spin density's size, which is 1.66 μB per atom, changes by −2.23% when squeezed and by +2.06% when stretched, so d ln m/d ln V is 1.07."]}, "run_times": {"this_property": ["r²SCAN relaxation in a fixed cell, 7 runs (20 atoms, 324 k-points, spin-polarised): from 39 s to 56 s (both of those: 3 steps) on 16 vCPUs (AMD EPYC), summing to 5.8 min."]}}